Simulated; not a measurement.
{"title": "Ligand swap with a co-reactant, on α-cristobalite SiO₂(101) with 4.9 single silanols per nm²: first MoCl₅ binds at O–H and loses Cl as HCl; and in this step AlHMe₂ monomer swaps H for the grafted group's Cl", "sort": "ligand swap with a co-reactant", "process": "Steps of this sort occur in a co-reactant's half-cycle of atomic layer deposition. These molecules and this surface are one of many combinations that were calculated for comparison, and need not be a working process.", "equation": "O–MoCl₄* + AlHMe₂ → O–MoHCl₃* + AlMe₂Cl", "notation": "A star marks what is bound to the surface. The atoms before a grafted atom count the surface's hydrogens that its ligands have taken, and it may be bonded to more. Me is methyl. AlHMe₂ arrives as a monomer. Such compounds can form dimers or chains, and the energies leave out what it takes to part those.", "surface": "α-cristobalite SiO₂(101) with 4.9 single silanols per nm², carrying the product of O–H* + MoCl₅ → O–MoCl₄* + HCl. Its Mo atom is bonded to one O of the face's own", "molecules": ["MoCl₅, molybdenum pentachloride", "AlHMe₂, hydridodimethylaluminium (DMAH)"], "series": [{"series": "on α-cristobalite SiO₂(101) with 4.9 single silanols per nm²: first MCl₅ binds at O–H and loses Cl as HCl; and in this step AlHMe₂ monomer swaps H for the grafted group's Cl", "what_changes": "the central atom M", "here": "Mo"}, {"series": "on α-cristobalite SiO₂(101) with 4.9 single silanols per nm²: first a precursor of Mo binds at O–H and loses Cl as HCl; and in this step AlHMe₂ monomer swaps H for the grafted group's Cl", "what_changes": "the rest of the precursor", "here": "MoCl₅"}, {"series": "on α-cristobalite SiO₂(101) with 4.9 single silanols per nm²: first MoCl₅ binds at O–H and loses Cl as HCl; and in this step a molecule swaps H for the grafted group's Cl", "what_changes": "the molecule", "here": "AlHMe₂ monomer"}], "method": {"slab": "The slab was cut from the bulk crystal, with two sheets of tetrahedra. Its lowest layers are held at the bulk's places, and their cut bonds are capped with H. Its top was annealed with the learned potential PET-MAD-S 1.6, and r²SCAN+rVV10 then chose among several forms. The cell has r²SCAN+rVV10's own lattice constants. For this record DFT relaxed all but the 40 held atoms of the slab's 116 (MoSi₃₂H₁₅O₆₄Cl₄), in a periodic cell of 12.86 by 12.86 Å at 99° (1.63 nm²) that is 30 Å high.", "dft": "Plane-wave PAW DFT in our DFT code, with a cutoff of 540 eV (around which the plane waves fade out), the Γ point alone, Gaussian smearing of 0.01 eV and a dipole correction. Each gas is one molecule in a box, at the same cutoff. Structures were converged on r²SCAN+rVV10's own forces, to 0.03 eV/Å unless a doubt says otherwise, by our optimiser, in which a learned potential only chooses the next point. Each energy is then a single point with a search for lower electronic states, magnetic ones included. The values in HSE06-D3(BJ), rev-vdW-DF2 and RPBE are such single points on r²SCAN+rVV10's structures, and not those methods' own minima or saddles. RPBE has no dispersion term, so can put a state that dispersion binds, as it does a large adsorbed molecule, far too high.", "search": "Paths were searched with the potential PET-MAD (PET-MAD-S 1.6, learned from r²SCAN without spin), with D3(BJ) added. From 4 choices of reacting atoms it relaxed 224 poses with the bonds half made, tried to climb from 38 of them to saddles, and drove the bonds from 20 other starts, and found 5 paths, repeats included. A second learned potential made 163 further searches for saddles and relaxed 200 poses of the adsorbed gas. The path that is given began as the second potential's proposal. 7 of the lowest paths were then tried in DFT. The record gives one that runs downhill from the gas if there is one, and otherwise the lowest, preferring those without side reactions. Each saddle has a negative curvature in DFT, and was followed down on both sides. A lower path, or another reaction altogether, may exist. Any barrier between the gas and the path's start wasn't searched for in DFT.", "clusters": "A value “on a cluster” is the slab's in HSE06-D3(BJ), plus the named method's less HSE06-D3(BJ)'s on C2H8AlCl4MoO, which is cut from each structure around the reacting atoms, with H on its 1 cut bonds. A gas is its own cluster. Those runs are our DFT code's, all-electron and scalar-relativistic, with the functionals in x2c-TZVPPall with added diffuse functions, and with no counterpoise correction. CCSD(T) is on restricted Hartree–Fock orbitals, with a frozen core and frozen natural orbitals, in x2c-TZVPPall, and MP2 adds the step to x2c-QZVPPall with diffuse functions, without extrapolating. Whatever the cluster leaves out, such as most of a molecule's binding by dispersion, stays the hybrid's. As a test of the cut, the change from r²SCAN+rVV10 to HSE06-D3(BJ) in the reaction energy differs by 0.01 eV between cluster and slab, or 1% of that value.", "zero_point_terms": "They are harmonic, from the vibrations of 16 atoms at and around the reacting bonds, with all the others held. Each is for r²SCAN+rVV10's own states, and needn't suit a method whose value is between others.", "warnings": "The optimiser's points go through the program's interface for dynamics, which can warn of a trajectory's energy whenever the search jumps to an unrelated structure. A real change of electronic state at a given structure shows against its single point, and is then listed as a doubt."}, "known_errors": ["This sort of step hasn't been checked against measurements. Where 17 of our saddles' energies from the gas were set against experiments, mostly for small molecules on silicon and metals, r²SCAN+rVV10 was off by 0.38 eV on average (70% of their mean size), and too low in 16. On the same structures the error was 0.30 eV (55%) in rev-vdW-DF2, 0.28 eV (51%) in RPBE.", "In 97 random steps of this kind, searched with one potential, a second search with twice the tries found a path more than 0.1 eV lower, or one with no barrier, in 16, where barriers averaged 0.9 eV. Three slower ones hadn't ended, and neither search can find a mechanism that wasn't among its routes.", "On our structures, mostly of non-metals, VASP's single points repeated 133 of r²SCAN+rVV10's barriers to 0.008 eV on average (1% of their mean size), and 159 reaction energies to 0.012 eV (1%). A finer k-mesh moved such values by under 0.01 eV on average (under 1%), and by 0.17 eV at most.", "Energies are electronic ones, extrapolated to no smearing, with no zero-point, thermal or entropy terms and no spin–orbit coupling. They hold for this slab and coverage, and the slab's size wasn't varied for this case."], "doubts": ["Some of these results are doubtful; see the notes after them."], "reacting_bonds": {"site_and_mechanism": "through a ring of four atoms", "bonds_to_form": ["Mo112–H118", "Al117–Cl115"], "bonds_to_break": ["H118–Al117"], "bonds_free_to_break_or_stay": ["Mo112–Cl115"]}, "outcome": "One saddle was found on the path. The path's largest rise is from the path's end to the products apart.", "values": [{"quantity": "barrier", "definition": "The energy of the saddle less that of the path's start.", "eV": {"r²SCAN+rVV10": 0.09, "CCSD(T) on a cluster": 0.07, "HSE06-D3(BJ)": 0.05, "rev-vdW-DF2": 0.1, "RPBE": 0.13, "ωB97M-V on a cluster": 0.03}, "agreement": "The slab's 3 methods with dispersion span 0.05 eV.", "zero_point_term_to_add_eV": {"r²SCAN+rVV10": 0.0}}, {"quantity": "saddle's energy from the gas", "definition": "The energy of the saddle less that of the reactants apart. It's negative where the saddle lies below the gas's level.", "eV": {"r²SCAN+rVV10": -1.67, "CCSD(T) on a cluster": -1.76, "HSE06-D3(BJ)": -1.75, "rev-vdW-DF2": -1.45, "RPBE": -0.78, "ωB97M-V on a cluster": -1.77}, "agreement": "The slab's 3 methods with dispersion agree on the sign, and span 0.30 eV, or 18% of r²SCAN+rVV10's value. RPBE, without dispersion, has the same sign as r²SCAN+rVV10.", "zero_point_term_to_add_eV": {"r²SCAN+rVV10": 0.11}}, {"quantity": "reverse barrier", "definition": "The energy of the saddle less that of the path's end.", "eV": {"r²SCAN+rVV10": 0.3, "CCSD(T) on a cluster": 0.41, "HSE06-D3(BJ)": 0.33, "rev-vdW-DF2": 0.25, "RPBE": 0.15, "ωB97M-V on a cluster": 0.41}, "agreement": "The slab's 3 methods with dispersion span 0.08 eV, or 27% of r²SCAN+rVV10's value.", "zero_point_term_to_add_eV": {"r²SCAN+rVV10": -0.01}}, {"quantity": "largest rise", "definition": "Each method's own largest rise from one state to a later one, between the reactants and the products, among the states that it calculated. In r²SCAN+rVV10 it's from the path's end to the products apart.", "eV": {"r²SCAN+rVV10": 1.17, "CCSD(T) on a cluster": 1.18, "HSE06-D3(BJ)": 1.17, "rev-vdW-DF2": 1.0, "RPBE": 0.13, "ωB97M-V on a cluster": 1.14}, "agreement": "The slab's 3 methods with dispersion span 0.17 eV, or 15% of r²SCAN+rVV10's value.", "zero_point_term_to_add_eV": {"r²SCAN+rVV10": -0.07}}, {"quantity": "adsorption energy", "definition": "The energy of the path's start less that of the reactants apart. It's negative where the gas binds, before it reacts. Only places near the reacting sites were searched.", "eV": {"r²SCAN+rVV10": -1.77, "CCSD(T) on a cluster": -1.83, "HSE06-D3(BJ)": -1.8, "rev-vdW-DF2": -1.55, "RPBE": -0.91, "ωB97M-V on a cluster": -1.79}, "agreement": "The slab's 3 methods with dispersion agree on the sign, and span 0.25 eV, or 14% of r²SCAN+rVV10's value. RPBE, without dispersion, has the same sign as r²SCAN+rVV10.", "zero_point_term_to_add_eV": {"r²SCAN+rVV10": 0.11}}, {"quantity": "reaction energy", "definition": "The energy of the products apart less that of the reactants apart. It's negative where the step releases energy. The surface after was relaxed from this path's end, and may not be in its lowest form.", "eV": {"r²SCAN+rVV10": -0.8, "CCSD(T) on a cluster": -0.98, "HSE06-D3(BJ)": -0.91, "rev-vdW-DF2": -0.7, "RPBE": -0.94, "ωB97M-V on a cluster": -1.04}, "agreement": "The slab's 3 methods with dispersion agree on the sign, and span 0.21 eV, or 26% of r²SCAN+rVV10's value. RPBE, without dispersion, has the same sign as r²SCAN+rVV10.", "zero_point_term_to_add_eV": {"r²SCAN+rVV10": 0.05}}, {"quantity": "reaction energy before anything leaves", "definition": "The energy of the path's end less that of the reactants apart.", "eV": {"r²SCAN+rVV10": -1.98, "CCSD(T) on a cluster": -2.17, "HSE06-D3(BJ)": -2.08, "rev-vdW-DF2": -1.7, "RPBE": -0.93, "ωB97M-V on a cluster": -2.18}, "agreement": "The slab's 3 methods with dispersion agree on the sign, and span 0.38 eV, or 19% of r²SCAN+rVV10's value. RPBE, without dispersion, has the same sign as r²SCAN+rVV10.", "zero_point_term_to_add_eV": {"r²SCAN+rVV10": 0.12}}, {"quantity": "desorption energy of what leaves", "definition": "The energy of the products apart less that of the path's end. It includes the surface's relaxation afterwards, and no barrier to it was searched for.", "eV": {"r²SCAN+rVV10": 1.17, "CCSD(T) on a cluster": 1.18, "HSE06-D3(BJ)": 1.17, "rev-vdW-DF2": 1.0, "RPBE": -0.01, "ωB97M-V on a cluster": 1.14}, "agreement": "The slab's 3 methods with dispersion agree on the sign, and span 0.17 eV, or 15% of r²SCAN+rVV10's value.", "zero_point_term_to_add_eV": {"r²SCAN+rVV10": -0.07}}], "rate_constants": {"about": "log₁₀ of rates in s⁻¹ over one saddle at one site, by harmonic transition-state theory. Each takes its method's energies, and r²SCAN+rVV10's quantum vibrations of the atoms that the zero-point terms cover, with those under 50 cm⁻¹ raised to that. The spread is that of the methods with dispersion. It isn't the whole error, since tunnelling, other paths, anharmonic motion and the other atoms' entropy are left out. None is given where a barrier is too low for the theory, or from a molecule that the method binds by under 3kT. They haven't been checked against measurements, and aren't rates of growth or etching.", "tables": [{"of": "From the path's start over the saddle. The molecule can desorb instead, so this doesn't rank gases by how readily they react. The products lie above this saddle, so the whole step can be far slower.", "rates": [{"celsius": 100, "log10_per_second": {"r²SCAN+rVV10": 11.1, "CCSD(T) on a cluster": 11.5, "HSE06-D3(BJ)": 11.7, "rev-vdW-DF2": 10.9, "RPBE": 10.6, "ωB97M-V on a cluster": null}}, {"celsius": 200, "log10_per_second": {"r²SCAN+rVV10": 11.4, "CCSD(T) on a cluster": 11.7, "HSE06-D3(BJ)": 11.8, "rev-vdW-DF2": 11.3, "RPBE": 10.9, "ωB97M-V on a cluster": null}}, {"celsius": 300, "log10_per_second": {"r²SCAN+rVV10": 11.6, "CCSD(T) on a cluster": 11.8, "HSE06-D3(BJ)": 11.9, "rev-vdW-DF2": 11.5, "RPBE": 11.2, "ωB97M-V on a cluster": null}}, {"celsius": 400, "log10_per_second": {"r²SCAN+rVV10": 11.7, "CCSD(T) on a cluster": 11.9, "HSE06-D3(BJ)": 12.0, "rev-vdW-DF2": 11.6, "RPBE": 11.4, "ωB97M-V on a cluster": null}}]}, {"of": "Backwards from the path's end over the saddle. The molecule can desorb instead, so this doesn't rank gases by how readily they react.", "rates": [{"celsius": 100, "log10_per_second": {"r²SCAN+rVV10": 8.5, "CCSD(T) on a cluster": 7.1, "HSE06-D3(BJ)": 8.1, "rev-vdW-DF2": 9.2, "RPBE": null, "ωB97M-V on a cluster": 7.0}, "spread_in_decades": 2.2}, {"celsius": 200, "log10_per_second": {"r²SCAN+rVV10": 9.3, "CCSD(T) on a cluster": 8.2, "HSE06-D3(BJ)": 9.0, "rev-vdW-DF2": 9.9, "RPBE": null, "ωB97M-V on a cluster": 8.2}, "spread_in_decades": 1.7}, {"celsius": 300, "log10_per_second": {"r²SCAN+rVV10": 9.9, "CCSD(T) on a cluster": 9.0, "HSE06-D3(BJ)": 9.6, "rev-vdW-DF2": 10.4, "RPBE": null, "ωB97M-V on a cluster": 8.9}, "spread_in_decades": 1.5}, {"celsius": 400, "log10_per_second": {"r²SCAN+rVV10": 10.3, "CCSD(T) on a cluster": 9.5, "HSE06-D3(BJ)": 10.1, "rev-vdW-DF2": 10.7, "RPBE": null, "ωB97M-V on a cluster": 9.5}, "spread_in_decades": 1.2}]}]}, "notes": ["A separate search over sites and conformers found no product of this equation alone that lies more than 0.05 eV below this path's.", "HSE06-D3(BJ)'s values, and those on a cluster that build on them, are less sure, since the program warned of the path's start and the saddle (dispersion reference change)."], "states": {"about": "All of these are r²SCAN+rVV10's, unless a key names another method. An atom's number is its place in the cell, and a bonded neighbour is any atom within about 1.3 times the sum of the covalent radii, which at a saddle can be a mere contact. Energies count from the surface before the step, with any arriving gas far away. An imaginary wavenumber is from DFT's curvature along a direction that the optimiser's model gave, so its size is a lower limit. Stiff vibrations are the harmonic ones above 1300 cm⁻¹, of the atoms around the reacting bonds alone. Atoms' moments are Hirshfeld's. A slab's gap and edges are those of the whole thin slab at its k-points, surface states and underside included, so they aren't the material's own. Where a molecule has no bound empty level, its LUMO is a state of its box. The dipole is the whole cell's, and is positive where its positive end is on top.", "in_order": [{"state": "the surface before the step", "is": "a minimum", "lengths_Å": {"Mo112–Cl115": 2.25}, "bonded_neighbours_Å": {"Mo112": "O98 1.79, Cl115 2.25, Cl116 2.25, Cl114 2.29, Cl113 2.39", "Cl115": "Mo112 2.25"}, "bader_charges_e": {"Mo112": 2.23, "Cl115": -0.42}, "moments_muB": {"cell": 1.0, "Mo112": 0.78}, "gap_eV": {"r²SCAN+rVV10": 0.9, "HSE06-D3(BJ)": 2.12}, "band_edges_from_the_vacuum_eV": {"r²SCAN+rVV10": {"highest_filled": -6.77, "lowest_empty": -5.87}, "HSE06-D3(BJ)": {"highest_filled": -7.68, "lowest_empty": -5.55}}, "dipole_e_Å": -0.21}, {"state": "the arriving gas", "is": "a molecule of AlC₂H₇", "lengths_Å": {"H118–Al117": 1.59}, "bonded_neighbours_Å": {"Al117": "H118 1.59, C119 1.95, C123 1.95", "H118": "Al117 1.59"}, "bader_charges_e": {"Al117": 2.32, "H118": -0.77}, "homo_lumo_gap_eV": {"r²SCAN+rVV10": 5.52, "HSE06-D3(BJ)": 6.16}}, {"state": "the path's start", "is": "a minimum", "energy_eV": -1.77, "lengths_Å": {"Mo112–H118": 1.77, "Al117–Cl115": 3.62, "H118–Al117": 1.82, "Mo112–Cl115": 2.3}, "bonded_neighbours_Å": {"Mo112": "H118 1.77, O98 1.81, Cl116 2.29, Cl115 2.30, Cl113 2.32, Cl114 2.61", "Cl115": "Mo112 2.30", "Al117": "H118 1.82, C119 1.94, C123 1.94, Cl114 2.22", "H118": "Mo112 1.77, Al117 1.82"}, "bader_charges_e": {"Mo112": 2.16, "Cl115": -0.46, "Al117": 2.36, "H118": -0.49, "sum over the atoms from the gas": 0.41}, "moments_muB": {"cell": 1.0, "Mo112": 0.81}, "gap_eV": {"r²SCAN+rVV10": 1.39, "HSE06-D3(BJ)": 2.59}, "dipole_e_Å": 0.05, "other_bonds_since_the_reactants": "Cl114–Al117 formed"}, {"state": "the saddle", "is": "a saddle", "energy_eV": -1.67, "lengths_Å": {"Mo112–H118": 1.71, "Al117–Cl115": 3.01, "H118–Al117": 1.97, "Mo112–Cl115": 2.32}, "angles_deg": {"Al117–H118–Mo112": 122, "Cl115–Mo112–H118": 75, "H118–Al117–Cl115": 56, "Mo112–Cl115–Al117": 73}, "imaginary_wavenumber_per_cm": 58, "bonded_neighbours_Å": {"Mo112": "H118 1.71, O98 1.82, Cl116 2.28, Cl113 2.32, Cl115 2.32, Cl114 2.65", "Cl115": "Mo112 2.32", "Al117": "C123 1.93, C119 1.95, H118 1.97, Cl114 2.22", "H118": "Mo112 1.71, Al117 1.97"}, "bader_charges_e": {"Mo112": 2.11, "Cl115": -0.51, "Al117": 2.37, "H118": -0.36}, "moments_muB": {"cell": 1.0, "Mo112": 0.82}, "gap_eV": {"r²SCAN+rVV10": 1.53, "HSE06-D3(BJ)": 2.74}, "dipole_e_Å": 0.09, "other_bonds_since_the_reactants": "Cl114–Al117 formed"}, {"state": "the path's end", "is": "a minimum", "energy_eV": -1.98, "lengths_Å": {"Mo112–H118": 1.67, "Al117–Cl115": 2.41, "H118–Al117": 2.75, "Mo112–Cl115": 2.4}, "bonded_neighbours_Å": {"Mo112": "H118 1.67, O98 1.83, Cl116 2.26, Cl113 2.31, Cl115 2.40, Cl114 2.64", "Cl115": "Mo112 2.40, Al117 2.41", "Al117": "C123 1.94, C119 1.94, Cl114 2.27, Cl115 2.41", "H118": "Mo112 1.67"}, "bader_charges_e": {"Mo112": 2.08, "Cl115": -0.63, "Al117": 2.38, "H118": -0.2}, "moments_muB": {"cell": 1.0, "Mo112": 0.82}, "gap_eV": {"r²SCAN+rVV10": 1.5, "HSE06-D3(BJ)": 2.72}, "dipole_e_Å": 0.0, "other_bonds_since_the_reactants": "Cl114–Al117 formed"}, {"state": "the surface after the step", "is": "a minimum", "lengths_Å": {"Mo112–H118": 1.67}, "stiff_vibrations_per_cm": [1991], "bonded_neighbours_Å": {"Mo112": "H118 1.67, O98 1.79, Cl114 2.26, Cl116 2.27, Cl113 2.34", "H118": "Mo112 1.67"}, "bader_charges_e": {"Mo112": 2.08, "H118": -0.2}, "moments_muB": {"cell": 1.0, "Mo112": 0.79}, "gap_eV": {"r²SCAN+rVV10": 1.19, "HSE06-D3(BJ)": 2.44}, "band_edges_from_the_vacuum_eV": {"r²SCAN+rVV10": {"highest_filled": -6.4, "lowest_empty": -5.21}, "HSE06-D3(BJ)": {"highest_filled": -7.26, "lowest_empty": -4.83}}, "dipole_e_Å": -0.2}, {"state": "the leaving gas", "is": "a molecule of AlC₂H₆Cl", "lengths_Å": {"Al117–Cl115": 2.11}, "bonded_neighbours_Å": {"Cl115": "Al117 2.11", "Al117": "C123 1.94, C119 1.94, Cl115 2.11"}, "bader_charges_e": {"Cl115": -0.85, "Al117": 2.36}, "homo_lumo_gap_eV": {"r²SCAN+rVV10": 5.82, "HSE06-D3(BJ)": 6.49}}]}, "structures": {"about": "Positions in Å of the reacting groups and the atoms that hold them, with the vacuum along +z. The slab is periodic in its plane, so two bonded atoms may be printed a cell apart. The minima and saddles are r²SCAN+rVV10's.", "the path's start": "O98 1.30 11.15 13.82; Mo112 1.23 11.04 15.63; Cl113 2.67 12.77 16.18; Cl114 -0.38 9.11 14.92; Cl115 2.91 9.58 16.17; Cl116 -0.52 12.38 16.26; Al117 -0.48 8.74 17.11; H118 0.59 10.20 17.05; C119 -2.12 9.39 17.91; H120 -2.49 10.30 17.43; H121 -2.01 9.59 18.98; H122 -2.91 8.63 17.80; C123 0.62 7.25 17.66; H124 1.28 6.91 16.86; H125 1.25 7.50 18.52; H126 -0.01 6.40 17.95", "the saddle": "O98 1.32 11.18 13.82; Mo112 1.27 11.07 15.64; Cl113 2.70 12.81 16.18; Cl114 -0.34 9.08 14.92; Cl115 2.98 9.60 16.21; Cl116 -0.49 12.30 16.37; Al117 0.39 8.19 16.82; H118 0.64 10.14 16.93; C119 -0.75 8.55 18.36; H120 -1.38 9.43 18.24; H121 -0.16 8.67 19.27; H122 -1.40 7.68 18.51; C123 1.48 6.61 16.58; H124 1.94 6.57 15.59; H125 2.28 6.56 17.33; H126 0.86 5.72 16.70", "the path's end": "O98 1.39 11.16 13.84; Mo112 1.26 11.18 15.67; Cl113 2.67 12.92 16.26; Cl114 0.02 8.93 15.07; Cl115 2.93 9.68 16.50; Cl116 -0.58 12.42 16.11; Al117 1.42 7.81 16.47; H118 0.52 10.36 16.92; C119 0.63 7.74 18.24; H120 0.13 8.66 18.54; H121 1.38 7.51 19.00; H122 -0.12 6.94 18.28; C123 2.46 6.39 15.65; H124 3.03 6.71 14.78; H125 3.17 5.99 16.38; H126 1.81 5.57 15.34"}, "notes_on_the_results": {"doubts": ["Another proposed path, which might be lower, came to nothing in DFT. The path has a hump, at which no saddle was found."]}, "run_times": ["search for the lowest product with the learned potential PET-MAD and D3(BJ), 2 runs (118 to 126 atoms): 502 to 513 s each on 16 vCPUs (AMD EPYC).", "first guesses at the step's saddles with the learned potential PET-MAD and D3(BJ), 2 runs (118 to 126 atoms): 398 to 499 s each on 16 vCPUs (AMD EPYC).", "relaxations with a learned potential, and not DFT, 3 runs (116 to 126 atoms): 21 to 39 s each on one shared H100.", "checks of the proposed structures with the learned potential PET-MAD and D3(BJ), 3 runs (118 to 126 atoms): 42 to 462 s each on 8 vCPUs (AMD EPYC).", "r²SCAN+rVV10 relaxation in our DFT code, with the learned potential PET-MAD choosing the steps, 15 runs (112 to 126 atoms): 25 to 516 s each on 16 vCPUs (AMD EPYC).", "r²SCAN+rVV10 single point in our DFT code, with a search for lower electronic states, 18 runs (112 to 126 atoms): 40 to 273 s each on 16 vCPUs (AMD EPYC, Intel Xeon).", "r²SCAN+rVV10 relaxation of a molecule in our DFT code, with the learned potential PET-MAD choosing the steps, 3 runs (6 to 10 atoms): 37 to 64 s each on 8 vCPUs (AMD EPYC, Intel Xeon).", "r²SCAN+rVV10 single point of a molecule in our DFT code, with a search for lower electronic states, 3 runs (6 to 10 atoms): 37 to 97 s each on 8 vCPUs (AMD EPYC, Intel Xeon).", "search for the step's paths with the learned potential PET-MAD and D3(BJ) (126 atoms): 7,193 s on 16 vCPUs (AMD EPYC).", "searches for saddles and their ends with a learned potential, and not DFT, 3 runs (126 atoms): 13 to 153 s each on one shared H100.", "turning groups about their bonds, with no energies: 2 s on 4 vCPUs (Intel Xeon).", "r²SCAN+rVV10 search for saddles and their ends in our DFT code, with the learned potential PET-MAD choosing the steps (126 atoms): 9,303 s on 16 vCPUs (AMD EPYC).", "rev-vdW-DF2 single point of a molecule in our DFT code, with a search for lower electronic states, 2 runs (10 atoms): 32 to 43 s each on 8 vCPUs (AMD EPYC, Intel Xeon).", "RPBE single point of a molecule in our DFT code, with a search for lower electronic states, 2 runs (10 atoms): 16 to 25 s each on 8 vCPUs (AMD EPYC, Intel Xeon).", "HSE06-D3(BJ) single point of a molecule in our DFT code, with a search for lower electronic states, 2 runs (10 atoms): 44 to 60 s each on 8 vCPUs (AMD EPYC, Intel Xeon).", "rev-vdW-DF2 single point in our DFT code, with a search for lower electronic states (116 atoms): 96 s on 16 vCPUs (AMD EPYC).", "RPBE single point in our DFT code, with a search for lower electronic states (116 atoms): 62 s on 16 vCPUs (AMD EPYC).", "HSE06-D3(BJ) single point in our DFT code, with a search for lower electronic states (116 atoms): 19 s on one H200.", "rev-vdW-DF2 single points on 4 structures in our DFT code, with a search for lower electronic states (126 atoms): 446 s on 16 vCPUs (AMD EPYC).", "RPBE single points on 4 structures in our DFT code, with a search for lower electronic states (126 atoms): 322 s on 16 vCPUs (AMD EPYC).", "HSE06-D3(BJ) single points on 4 structures in our DFT code, with a search for lower electronic states (126 atoms): 89 s on one H200.", "r²SCAN+rVV10 force constants by finite differences in our DFT code, 5 runs (116 to 126 atoms): 836 to 2,382 s each on 16 vCPUs (AMD EPYC).", "r²SCAN+rVV10 force constants by finite differences in our DFT code, 2 runs (10 atoms): 332 to 519 s each on 8 vCPUs (AMD EPYC, Intel Xeon).", "single points of a molecule or a capped cluster in HSE06-D3(BJ), ωB97M-V, r²SCAN+rVV10, in a triple-zeta basis, in our DFT code, 7 runs (7 to 17 atoms): 10 to 215 s each on 8 vCPUs (AMD EPYC, Intel Xeon).", "CCSD(T) of a molecule or a capped cluster in a triple-zeta basis, with MP2 in a quadruple-zeta one, in our DFT code, 2 runs (7 atoms): 162 to 353 s each on 16 vCPUs (AMD EPYC).", "CCSD(T) of a molecule or a capped cluster in a triple-zeta basis, with MP2 in a quadruple-zeta one, in our DFT code, 2 runs (10 atoms): 17 to 49 s each on 8 vCPUs (Intel Xeon).", "CCSD(T) of a molecule or a capped cluster in a triple-zeta basis, with MP2 in a quadruple-zeta one, in our DFT code, 3 runs (17 atoms): 476 to 696 s each on 32 vCPUs (AMD EPYC, Intel Xeon)."]}